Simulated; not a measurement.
{"formula": "BaPt2P3", "space_group": "P2_1/c", "property": "Bader charges", "method": {"name": "r²SCAN, with Bader's analysis of the density", "program": "our DFT code", "known_error": "In our tests on over 100 crystals, our DFT code's and VASP's mean charges of an element differed by 0.01 e in the median, and by about 0.3 e at most, in perchlorates, where our DFT code's match a calculation with all the electrons."}, "notes": ["Sites are numbered by element in the order of the structure's list, and are given only where an element's atoms differ by 0.05 e or more.", "A Bader charge is not an oxidation state: in a salt it's usually smaller, and in an alloy it also counts how the atoms share the space.", "Our own script averages the atoms' charges, and gives any maximum of the density on a bond between two like atoms of a non-metal or metalloid to those atoms.", "The values leave out spin–orbit coupling."], "caution": "The crystal's structure or ground state is in some doubt; see the notes after the results.", "structure": {"cell": {"a": 8.365, "b": 5.802, "c": 11.7, "beta": 106.78}, "sites": [["Ba", "4e", 0.2403, 0.0861, 0.3521], ["Pt", "2a", 0, 0, 0], ["Pt", "2b", 0.5, 0, 0], ["Pt", "4e", 0.3384, 0.5161, 0.1613], ["P", "4e", 0.0693, 0.1207, 0.5699], ["P", "4e", 0.2757, 0.6158, 0.5829], ["P", "4e", 0.4551, 0.1522, 0.1746]], "relaxed_in": "r²SCAN", "starting_structure": "a calculated one from the Materials Project"}, "values": {"mean_charges_e": {"Ba": 1.45, "Pt": -0.46, "P": -0.18}, "charges_of_unlike_sites_e": {"Pt1": -0.41, "Pt2": -0.46, "Pt3": -0.48, "P1": -0.35, "P2": -0.09, "P3": -0.08}, "mean_basin_volumes_Å3": {"Ba": 28.2, "Pt": 25.5, "P": 18.9}}, "ground_state": {"method": "r²SCAN", "program": "our DFT code", "energy_above_hull_meV_per_atom": 0, "magnetic_order": "none"}, "notes_on_the_results": {"notes": ["The remaining notes are on the crystal's structure and ground state.", "In r²SCAN, a gap as narrow as this crystal's is often half the real one, or less."]}, "run_times": {"this_property": ["Our DFT code, r²SCAN single point with Bader charges (24 atoms, 80 k-points): 18 s on 16 vCPUs (AMD EPYC)."]}}